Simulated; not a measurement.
{"formula": "C2H6N4NaO4P", "space_group": "C2/c", "property": "effective masses", "method": {"name": "r²SCAN+rVV10 without spin–orbit coupling or phonons, as the bare bands' conductivity masses, averaged over each edge's carriers at 300 K", "program": "The DFT code and BoltzTraP2 26.3.1", "known_error": "We have no test on bands as narrow as its holes', whose masses depend strongly on the functional, and whose real carriers often hop as small polarons, while in our tests the electrons' masses of 12 semiconductors were 8% off HSE06's."}, "notes": ["A carrier's mass is the harmonic mean over directions.", "The distance to the next band is the least at one k-point, among the states within 0.1 eV of the edge.", "Coordinates of k are in the reciprocal axes of the conventional cell.", "The remaining notes are on the crystal's structure and ground state.", "The gap in r²SCAN+rVV10 is typically 20 to 30% too narrow, by our tests."], "structure": {"cell": {"a": 8.87, "b": 11.625, "c": 6.766, "beta": 103.74}, "sites": [["Na", "4a", 0, 0, 0], ["C", "8f", 0.2068, 0.403, 0.1336], ["P", "4e", 0, 0.2545, 0.25], ["O", "8f", 0.0204, 0.1937, 0.4485], ["O", "8f", 0.1949, 0.0183, 0.816], ["N", "8f", 0.1457, 0.3758, 0.9388], ["N", "8f", 0.1562, 0.3427, 0.2796], ["H", "8f", 0.0852, 0.3012, 0.9098], ["H", "8f", 0.1931, 0.4138, 0.8329], ["H", "8f", 0.2187, 0.3598, 0.4227]], "relaxed_in": "r²SCAN+rVV10", "starting_structure": "a calculated one from the Materials Project"}, "values": {"electron_mass_mₑ": 1.7, "electron_masses_by_direction_mₑ": {"at 7° from c": 1.1, "at 7° from the normal to the bc plane": 1.7, "along b": 4.6}, "electron_density_of_states_mass_mₑ": 2.4, "effective_density_of_conduction_states_at_300_K_per_cm3": 9.6e+19, "conduction_bottom_at": "zone-boundary point k = (0, 1, 0)", "distance_to_the_next_conduction_band_eV": 0.23, "hole_mass_mₑ": 7.7, "hole_masses_by_direction_mₑ": {"at 2° from c": 3.8, "along b": 14, "at 2° from the normal to the bc plane": 17}, "hole_density_of_states_mass_mₑ": 9.4, "effective_density_of_valence_states_at_300_K_per_cm3": 7.2e+20, "valence_top_at": "zone-boundary point k = (0, 1, 0)", "distance_to_the_next_valence_band_eV": 0.11}, "ground_state": {"method": "r²SCAN+rVV10", "program": "dft", "energy_above_hull_meV_per_atom": 38, "magnetic_order": "none"}, "run_times": {"this_property": ["r²SCAN+rVV10 single point with band energies, 6 runs (36 atoms, 30 k-points): from 6 s (bands at 1 k-point) to 32 s (bands at 320 k-points) on 16 vCPUs (AMD EPYC), summing to 2.0 min.", "BoltzTraP2, band interpolation and Boltzmann transport (36 atoms, 6 bands, 563 irreducible k-points): 4 s on 4 vCPUs (Intel Xeon).", "Together these used 32 vCPU-minutes."]}}